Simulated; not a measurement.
{"formula": "Cu2CdO4", "space_group": "I4_1/a", "property": "band gap under pressure", "method": {"name": "r²SCAN, from cells of slightly less and more volume with the shape and atoms relaxed, at 0 K", "program": "dft", "known_error": "In our tests of r²SCAN on nine mostly stiff crystals without moments, the gap's dE/d ln V was on average 1.0 eV from the measured one and its dE/dP 7 meV per GPa, though a soft crystal's error per GPa can be many times that."}, "notes": ["The remaining notes are on the crystal's structure and ground state.", "The gap of an oxide of Zn, Cd, In or tetravalent Sn in r²SCAN is often half the real one."], "caution": "Some of these results are doubtful; see the notes after them.", "values": {"gap_slope_with_pressure_meV_per_GPa": 3.8, "gap_slope_with_log_volume_eV": -0.55, "least_direct_gap_slope_with_log_volume_eV": -0.57, "hydrostatic_bulk_modulus_GPa": 144}, "structure": {"origin_choice": 2, "cell": {"a": 5.648, "c": 9.358}, "sites": [["Cu", "8c", 0, 0, 0], ["Cd", "4b", 0, 0.25, 0.625], ["O", "16f", 0.1424, 0.0284, 0.8252]], "relaxed_in": "r²SCAN", "starting_structure": "a calculated one from the Materials Project"}, "ground_state": {"method": "r²SCAN", "program": "dft", "energy_above_hull_meV_per_atom": 0, "band_gap_eV": 0.6, "magnetic_order": "none"}, "notes_on_the_results": {"notes": ["With 2% less and more volume (steps of 0.02 in ln V), and the shape and atoms relaxed, the pressure changes by +3.03 and −2.75 GPa, which is a bulk modulus of 144 GPa. Each 1% of volume changes a by 0.43% and c by 0.13%.", "The r²SCAN gap changes by +10 meV when squeezed and by −12 meV when stretched, so dE/d ln V is −0.55 eV and dE/dP is 3.8 meV per GPa.", "The least direct gap changes by +11 meV when squeezed and by −12 meV when stretched, so its dE/d ln V is −0.57 eV and its dE/dP is 4.0 meV per GPa.", "A slope of under 1 eV in the volume is within the method's error, so even its sign is unsure."]}, "run_times": {"this_property": ["r²SCAN relaxation in a fixed cell, 5 runs (14 atoms, 245 k-points): from 11 s (2 steps) to 20 s (4 steps) on 16 vCPUs, summing to 71 s.", "r²SCAN single point with band energies, 3 runs (14 atoms, 144 k-points): from 10 s to 11 s (both of those: bands at 45 k-points) on 4 vCPUs (AMD EPYC), summing to 32 s.", "Together these used 21 vCPU-minutes."]}}